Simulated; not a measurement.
{"formula": "Ti5Zn4Ga", "space_group": "P4/mmm", "property": "plasma frequency and Fermi velocity", "method": {"name": "r²SCAN", "program": "The DFT code and BoltzTraP2 26.3.1", "known_error": "In our tests on 28 metals, its plasma frequencies missed the measured ones by 13% in the median and were mostly too high, most of all in the magnets Fe and FeSn, at 1.7 and 2.6 times the measured."}, "notes": ["BoltzTraP2 interpolated the bands from 900 irreducible k-points. The sums over the Fermi surface are at 300 K, without spin–orbit coupling. The plasma frequency is Drude's, unscreened. All electrons are taken to have one mean free path λ, which isn't calculated. Correlations that make electrons heavier are left out.", "These are the figures of the magnetic order that is given, and can change much with that order.", "The remaining notes are on the crystal's structure and ground state.", "r²SCAN can give a metal moments that are too large, or that the real one lacks, and can choose the wrong order."], "caution": "The crystal's structure or ground state is in some doubt; see the notes after the results.", "structure": {"cell": {"a": 2.807, "c": 19.54}, "sites": [["Ti", "1a", 0, 0, 0], ["Ti", "2g", 0, 0, 0.1992], ["Ti", "2g", 0, 0, 0.398], ["Zn", "2h", 0.5, 0.5, 0.0995], ["Zn", "2h", 0.5, 0.5, 0.2986], ["Ga", "1d", 0.5, 0.5, 0.5]], "relaxed_in": "r²SCAN", "starting_structure": "a calculated one from the Alexandria database"}, "values": {"plasma_frequency_eV": 4.31, "rms_fermi_velocity_1e5_m_per_s": 4.9, "resistivity_times_mean_free_path_1e-16_ohm_m2": 13.6, "lowest_plasma_frequency_eV": 2.96, "highest_plasma_frequency_eV": 4.84, "resistivity_times_mean_free_path_along_best_axis_1e-16_ohm_m2": 10.8, "resistivity_times_mean_free_path_along_worst_axis_1e-16_ohm_m2": 27.9, "spin_polarisation_of_current_percent": -2}, "ground_state": {"method": "r²SCAN", "program": "dft", "energy_above_hull_meV_per_atom": 20, "magnetic_order": "ferrimagnetic", "kind_of_order_is_decided_in_this_method": false}, "notes_on_the_results": {"notes": ["The plasma frequency is 4.84 eV in the ab plane and 2.96 along c, with a root mean square of 4.31.", "The resistivity times λ is 10.8 × 10⁻¹⁶ Ω m² in the ab plane and 27.9 along c, with a harmonic mean of 13.6.", "The mean plasma frequency is 3.01 eV for the majority spin and 3.08 eV for the minority spin, which add in squares. In these sums the two spins have 0.24 and 0.22 states per eV and atom, with root-mean-square velocities of 4.77 and 5.03 × 10⁵ m/s. With one relaxation time, the current's spin polarisation is 2%, in favour of the minority spin.", "The remaining notes are on the crystal's structure and ground state.", "The magnetic order is undecided, since the lowest states are too close to rank with confidence."]}, "run_times": {"this_property": ["r²SCAN single point with band energies, 7 runs (10 atoms, 1,024 k-points, spin-polarised): from 16 s (bands at 77 k-points) to 49 s (bands at 900 k-points) on 16 vCPUs (AMD EPYC), summing to 3.8 min.", "BoltzTraP2, band interpolation and Boltzmann transport, 4 runs (10 atoms, 16 bands): from 10 s (77 irreducible k-points) to 24 s (900 irreducible k-points) on 4 vCPUs (Intel Xeon), summing to 64 s.", "Together these used 65 vCPU-minutes."]}}